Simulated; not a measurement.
{"formula": "RbPuGe2Br8", "space_group": "P-1", "property": "effective masses", "method": {"name": "r²SCAN+rVV10 without spin–orbit coupling or phonons, as the bare bands' conductivity masses, averaged over each edge's carriers at 300 K", "program": "The DFT code and BoltzTraP2 26.3.1"}, "notes": ["A carrier's mass is the harmonic mean over directions.", "The distance to the next band is the least at one k-point, among the states within 0.1 eV of the edge.", "A density-of-states mass is that of one band with both spins which would hold as many carriers.", "The moments are held in their order, which a real crystal may have lost at 300 K. Another order, even of nearly the same energy, can halve or double a heavy mass.", "Values are capped at 50 mₑ. A heavier mass is only rough, and the interpolation's noise can make it far too light.", "In reality an actinide's 5f bands are much changed by spin–orbit coupling and by correlation, which are left out, so the figures for any edge that is made of them are only a rough guide.", "Coordinates of k are in the reciprocal axes of the conventional cell.", "The remaining notes are on the crystal's structure and ground state.", "A partly filled 5f shell has several states in r²SCAN, and a calculation can end in one that is up to 0.1 eV per atom above the lowest, with another gap and another ranking of the magnetic orders.", "r²SCAN puts the filled 5f levels of plutonium too high and the empty ones too low, so the real gap may be much wider than r²SCAN's, as it was by 1.5 to 2 eV in our tests of three dioxides.", "With spin–orbit coupling a gap in r²SCAN+rVV10 is usually too narrow, so it needn't be nearer the real one than the gap without.", "r²SCAN+rVV10 can choose the wrong magnetic order, or give one to a crystal that really has none."], "caution": "Some of these results are doubtful; see the notes after them.", "structure": {"cell": {"a": 6.417, "b": 7.075, "c": 9.404, "alpha": 97.54, "beta": 85.83, "gamma": 91.8}, "sites": [["Rb", "1a", 0, 0, 0], ["Pu", "1b", 0, 0, 0.5], ["Ge", "2i", 0.4774, 0.5187, 0.2547], ["Br", "2i", 0.2573, 0.1608, 0.2847], ["Br", "2i", 0.2485, 0.6562, 0.4793], ["Br", "2i", 0.247, 0.6055, 0.0783], ["Br", "2i", 0.271, 0.1518, 0.7183]], "relaxed_in": "r²SCAN+rVV10", "starting_structure": "a calculated one from the Alexandria database"}, "values": {"electron_mass_mₑ": 23, "electron_masses_by_direction_mₑ": {"at 4° from b": 13, "at 2° from a": 23, "normal to the ab plane": "over 50"}, "electron_density_of_states_mass_mₑ": 11, "effective_density_of_conduction_states_at_300_K_per_cm3": 8.8e+20, "conduction_bottom_at": "near k = (−0.39, 0.39, 0.03)", "distance_to_the_next_conduction_band_of_its_spin_eV": 0.01, "distance_to_the_conduction_bottom_of_the_other_spin_eV": 1.47, "hole_mass_mₑ": "over 50", "hole_masses_by_direction_mₑ": {"at 18° from the normal to the bc plane": "over 50", "at 18° from b": "over 50", "at 3° from the normal to the ab plane": "over 50"}, "hole_density_of_states_mass_mₑ": 17, "effective_density_of_valence_states_at_300_K_per_cm3": 1.7e+21, "valence_top_at": "Γ", "distance_to_the_next_valence_band_of_its_spin_eV": 0.13, "distance_to_the_valence_top_of_the_other_spin_eV": 0.93}, "ground_state": {"method": "r²SCAN+rVV10", "program": "dft", "energy_above_hull_meV_per_atom": 77, "magnetic_order": "ferromagnetic"}, "notes_on_the_results": {"notes": ["Electrons, whose edge lies at a point near k = (−0.39, 0.39, 0.03): 12.7 mₑ at 4° from b, 23.1 at 2° from a and 170 normal to the ab plane, with a harmonic mean of 23.5. Their density-of-states mass, that of one band with both spins which would hold as many carriers as all their valleys do, is 10.7 mₑ. At the edge's own wavevector, the next band of its spin lies 0.07 eV higher. Among the states within 0.1 eV of the edge, that vertical distance falls to about 0.01 eV. The other spin's edge lies about 1.47 eV higher.", "Holes, whose edge lies at Γ: 730 mₑ at 18° from the normal to the bc plane, 1400 at 18° from b and 5500 at 3° from the normal to the ab plane, with a harmonic mean of 1300. Their density-of-states mass, that of one band with both spins which would hold as many carriers as all their valleys do, is 16.5 mₑ. At the edge's own wavevector, the next band of its spin lies 0.17 eV lower. Among the states within 0.1 eV of the edge, that vertical distance falls to about 0.13 eV. The other spin's edge lies about 0.93 eV lower.", "HSE06 puts the conduction bottom at zone-boundary point k = (0.5, −0.5, 0), so the electrons' masses may differ from these.", "HSE06 puts the valence top at zone-boundary point k = (0, 0.5, −0.5), so the holes' masses may differ from these.", "The gap of these bands, 1.04 eV, is well under HSE06's, 2.92, so their edges may be other states than the real ones, or have other shapes.", "The remaining notes are on the crystal's structure and ground state.", "The ground state's moments on plutonium are the spins alone, without the orbital moments that spin–orbit coupling brings. The real moments on plutonium, and their order, may be quite different, or they may vanish."], "on_the_method": {"known_error": "We have no test on magnets or on bands as narrow as its electrons' and holes', whose masses depend strongly on the functional, and whose real carriers often hop as small polarons."}}, "run_times": {"this_property": ["r²SCAN+rVV10 single point with band energies, 5 runs (12 atoms, 96 k-points, spin-polarised): from 61 s (bands at 71 k-points) to 9.1 min (bands at 320 k-points) on 16 vCPUs, summing to 15 min.", "BoltzTraP2, band interpolation and Boltzmann transport (12 atoms, 6 bands, 336 irreducible k-points): 3 s on 4 vCPUs (AMD EPYC).", "Together these used 4.1 vCPU-hours."]}}